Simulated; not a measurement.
{"formula": "Cu12Au3Zn", "space_group": "P4/mmm", "property": "Mössbauer parameters", "of": {"nucleus": "197Au"}, "method": {"name": "r²SCAN", "program": "dft", "known_error": "Those of linear gold(I) were 11 to 38% too small, and those of square-planar gold(III) up to 1.9 mm/s off, most of all where the measured one is near zero."}, "notes": ["Spin–orbit coupling is left out, which can move the gradients at and beside Au. In our tests it moved some heavy elements' by next to nothing, and Bi's in Bi₂Se₃ by over half.", "The line was fitted to shifts from −1.47 to +2.45 mm/s, so one outside that range may be further off."], "caution": "Some of these results are doubtful; see the notes after them.", "values": {"sites": {"Au1": {"isomer_shift_mm_per_s": null, "quadrupole_splitting_mm_per_s": -0.04}, "Au2": {"isomer_shift_mm_per_s": null, "quadrupole_splitting_mm_per_s": null}}}, "structure": {"cell": {"a": 3.711, "c": 14.825}, "sites": [["Cu", "1a", 0, 0, 0], ["Cu", "1b", 0, 0, 0.5], ["Cu", "2g", 0, 0, 0.2554], ["Cu", "4i", 0, 0.5, 0.1272], ["Cu", "4i", 0, 0.5, 0.382], ["Au", "1c", 0.5, 0.5, 0], ["Au", "2h", 0.5, 0.5, 0.2539], ["Zn", "1d", 0.5, 0.5, 0.5]], "relaxed_in": "r²SCAN", "starting_structure": "a calculated one from the Alexandria database"}, "ground_state": {"method": "r²SCAN", "program": "dft", "energy_above_hull_meV_per_atom": 8, "magnetic_order": "none"}, "notes_on_the_results": {"notes": ["The parameters are for atoms at rest. Velocities are for the γ ray of 77.3 keV. The splitting has the sign of eQVzz, for the ground level's tabulated quadrupole moment Q of +547 mb (Stone, IAEA, INDC(NDS)-0833, 2021). A site's number counts its element's sites in the structure's order.", "At Au1 the isomer shift comes out as +2.76 mm/s.", "At Au1, a coarser mesh of k-points changes the quadrupole splitting by 0.02 mm/s.", "So its gradient, in 10²¹ V/m², isn't given as a value: Vzz = −0.33 along c and η = 0.", "At Au2 the isomer shift comes out as +2.86 mm/s.", "At Au2 the calculation gives a quadrupole splitting of −0.02 mm/s, from Vzz = −0.21 along c and η = 0 (a coarser mesh of k-points changes it by 0.04 mm/s), with Vzz in 10²¹ V/m². The mesh changes the quadrupole splitting by more than its size, so it isn't given as a value.", "By Löwdin's projections in the DFT code, Au1's d orbitals hold 9.74 electrons, and dxy + dx²−y² − (dxz + dyz)/2 − dz² is 0.00, with z along the axis of Vzz; Au2's d orbitals hold 9.74 electrons, and dxy + dx²−y² − (dxz + dyz)/2 − dz² is 0.00, with z along the axis of Vzz. These counts move charge from anions to cations, so they compare only between sites with like neighbours, and to about 0.03 electron. A positive imbalance makes Vzz more positive, but uneven p orbitals, which aren't counted, often outweigh it.", "The isomer shift is against a source in Pt, from the density at the nucleus by a straight line that is fitted to the measured shifts of 12 sites. It misses those by nearly a fifth of their range, so the shift isn't given as a value."]}, "run_times": {"this_property": ["r²SCAN single point with electric field gradients (16 atoms, 864 k-points): 56 s on 4 vCPUs (Intel Xeon).", "r²SCAN single point with electric field gradients on a coarser k-mesh as a check (16 atoms, 484 k-points): 38 s on 4 vCPUs (Intel Xeon).", "r²SCAN single point (16 atoms, 1,014 k-points): 58 s on 16 vCPUs (Intel Xeon).", "Together these used 22 vCPU-minutes."]}}